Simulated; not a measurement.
{"formula": "CdZnTe2", "space_group": "P3m1", "property": "point defect", "of": {"defect": "interstitial H"}, "method": {"name": "r²SCAN+rVV10 supercell at one k-point, searched from several starting structures in PBEsol, corrected for its size, and set against HSE06's band edges", "program": "VASP 6.6.1, with our DFT code for the band edges and the permittivity, and pydefect 0.10.1 for the correction", "known_error": "Hydrogen's levels were 0.07 eV from measured ones on average in eight semiconductors; formation energies were 0.5 eV off for Schottky and Frenkel pairs, nearly all in halides, and a like calculation of neutral oxygen vacancies was 0.8 eV off."}, "notes": ["Charges from +1 to −1 were calculated, in a supercell of 48 atoms whose images lie 11.5 Å apart. There, at one mean-value k-point, away from Γ, VASP relaxed twelve defect structures with PBEsol, and then, with r²SCAN+rVV10, the best at each charge that the defect held. A relaxation stops, often at its first step in the second functional, once it is predicted to gain under 4 meV more in the first or 8 meV in the second, and that gain is counted. One that runs out of steps may have up to 50 meV left. The size correction (after Kumagai and Oba) uses a static permittivity of 10.1 to 10.5 by axis.", "H₂ is taken as no richer than at 1000 K and 1 bar, and all else is at 0 K.", "Only its likeliest places were calculated, so a lower one may have been missed. Only the nearest neighbours are listed, so longer bonds may be left out.", "The remaining notes are on the crystal's structure and ground state.", "The gap in r²SCAN+rVV10 is typically 20 to 30% too narrow, by our tests.", "With spin–orbit coupling a gap in r²SCAN+rVV10 is usually too narrow, so it needn't be nearer the real one than the gap without."], "values": {"host_band_gap_eV": 1.69, "stable_charges": [1, -1], "transition_levels": [{"charges": "+1/-1", "above_valence_band_eV": 0.87, "below_conduction_band_eV": 0.82}], "formation_energy_with_fermi_level_at_valence_band_top_eV": {"+1": 1.24, "0": 2.39, "-1": 2.98}, "formation_energy_with_fermi_level_in_mid_gap_eV": 2.08, "growth_for_these_energies": {"favours_the_defect": "most", "chemical_potentials_from_elements_at_0_K_eV": {"H": -0.71}, "in_equilibrium_with": ["H₂ gas at 1000 K and 1 bar"]}, "capture_of_a_carrier": {"charge_before": 0, "captures": "electron", "zero_phonon_line_eV": 1.1, "relaxation_energy_eV": 1.26, "mean_phonon_energy_meV": null, "huang_rhys_factor": null, "classical_barrier_to_nonradiative_capture_eV": null, "emission_peak_if_radiative_eV": null, "emission_width_at_300_K_eV": null}}, "structure": {"cell": {"a": 4.434, "c": 7.355}, "sites": [["Cd", "1a", 0, 0, 0], ["Zn", "1b", "1/3", "2/3", 0.4924], ["Te", "1a", 0, 0, 0.3819], ["Te", "1b", "1/3", "2/3", 0.8508]], "relaxed_in": "r²SCAN+rVV10", "starting_structure": "a calculated one from the Alexandria database"}, "ground_state": {"method": "r²SCAN+rVV10", "program": "our DFT code", "energy_above_hull_meV_per_atom": 25, "magnetic_order": "none"}, "notes_on_the_results": {"notes": ["Aligned by the mean electrostatic potential, HSE06's valence-band top lies 0.23 eV below r²SCAN+rVV10's, and its conduction-band bottom 0.22 eV above r²SCAN+rVV10's, whose gap is 1.24 eV with the supercell's settings. These values leave out spin–orbit coupling, which narrows the ground state's gap by 0.27 eV. Unless it is said below, a deep level stays put while those edges move, so its depth changes by that edge's shift.", "The level (+1/−1) takes more than one electron at once (negative U), and there the charge 0 lies 0.28 eV higher.", "At a charge of +1, it has 1 Te at 1.69 Å, and one Zn atom has moved 0.7 Å away from it. At a charge of −1, it has 1 Zn at 1.55 Å, and one Zn atom has moved 1.4 Å towards it.", "At a charge of 0 the defect can capture an electron from the conduction-band bottom, which frees 1.10 eV. The atoms then rearrange, by 15.3 amu^½ Å in mass-weighted distance, and give 1.26 eV to phonons, which is more than that, so it gives off no light. Of that relaxation, 0.06 eV is the correction for the cell's size, mostly for the ions' polarisation beyond it. The motion and its forces are only those within the cell. An atom moves by 1.5 Å or more, so that distance is too long if a like site lies nearer. By the forces that set off that motion, the phonons' mean energy is 66 meV, and so the Huang–Rhys factor is 19. The two states' parabolas cross 0.01 eV up, which is the classical barrier to capture without light. Any error in HSE06's gap passes into these energies. This capture is at the level (0/−1), 0.59 eV above the valence-band top and 1.10 eV below the conduction-band bottom. That isn't among the levels above, since the state at a charge of 0 misses being stable by 0.28 eV where it comes nearest. In that state, with one unpaired electron and 65% of the atoms' spin on one Te and one Zn, it has 1 Zn at 1.63 Å. One pair of parabolas doesn't describe so long a move, so the phonons' energy, the Huang–Rhys factor and the barrier can't be trusted. In our tests in GaN, this method's emission peaks were 0.15 to 0.9 eV too low.", "The remaining notes are on the crystal's structure and ground state.", "Another structure of this formula, one from the Materials Project in space group I-42d, lies 22 meV per atom below the crystal."]}, "run_times": {"this_property": ["Our DFT code, r²SCAN single point, 2 runs (4 atoms): 3 s (75 k-points) and 6 s (375 k-points) on 4 vCPUs (AMD EPYC).", "Our DFT code, r²SCAN single point with band energies, 2 runs (4 atoms, 75 k-points): 4 s (bands at 7 k-points) and 7 s (bands at 68 k-points) on 4 vCPUs (AMD EPYC).", "Our DFT code, HSE06 single point (4 atoms, 144 k-points): 20 s on 16 vCPUs (AMD EPYC).", "Our DFT code, r²SCAN single point with band energies (4 atoms, 196 k-points, bands at 4 k-points): 6 s on 4 vCPUs (AMD EPYC).", "Our DFT code, r²SCAN DFPT Γ-point phonons, permittivity and Born charges with their ground state (4 atoms, 240 k-points, 756-point k-mesh for the density and further k-points of its own for the field's response): 38 s on 16 vCPUs (AMD EPYC).", "pydefect, finite-size charge corrections, 18 runs: 2 to 3 s each on 4 vCPUs (AMD EPYC), summing to 38 s.", "Its runs, timed or not, include those on the perfect crystal, and any on an element, but not those behind its hull of competing phases."]}}